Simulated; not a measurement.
{"formula": "Na2VBr4", "space_group": "Cmmm", "property": "effective masses", "method": {"name": "r²SCAN+U+rVV10 without spin–orbit coupling or phonons, as the bare bands' conductivity masses, averaged over each edge's carriers at 300 K", "program": "The DFT code and BoltzTraP2 26.3.1"}, "notes": ["A carrier's mass is the harmonic mean over directions.", "The distance to the next band is the least at one k-point, among the states within 0.1 eV of the edge.", "A density-of-states mass is that of one band with both spins which would hold as many carriers.", "The moments are held in their order, which a real crystal may have lost at 300 K. Another order, even of nearly the same energy, can halve or double a heavy mass.", "These masses can depend strongly on the U, and with the same U two codes differed by a quarter in one of our tests. Real carriers in such a crystal may hop as small polarons, which are left out.", "Coordinates of k are in the reciprocal axes of the conventional cell.", "The remaining notes are on the crystal's structure and ground state.", "In our tests on five chlorides and bromides, the gap in r²SCAN with a U was up to 1.5 eV too narrow.", "r²SCAN+U+rVV10 can choose the wrong magnetic order, or give one to a crystal that really has none."], "caution": "Some of these results are doubtful; see the notes after them.", "structure": {"cell": {"a": 8.36, "b": 11.569, "c": 3.963}, "sites": [["Na", "4e", 0.25, 0.25, 0], ["V", "2c", 0.5, 0, 0.5], ["Br", "4g", 0.2819, 0, 0], ["Br", "4j", 0, 0.2688, 0.5]], "relaxed_in": "r²SCAN+U+rVV10 (U = 1 eV on V)", "starting_structure": "a calculated one, made by putting other elements into a structure from the Materials Project or the Crystallography Open Database and relaxing it with the learned potential PET-OMat"}, "values": {"electron_mass_mₑ": 1.6, "electron_masses_by_direction_mₑ": {"along c": 1.2, "along b": 1.9, "along a": 2.0}, "electron_density_of_states_mass_mₑ": 1.6, "effective_density_of_conduction_states_at_300_K_per_cm3": 5.2e+19, "conduction_bottom_at": "zone-boundary point k = (0, 1, 0)", "distance_to_the_next_conduction_band_of_its_spin_eV": 0.21, "distance_to_the_conduction_bottom_of_the_other_spin_eV": 0.74, "hole_mass_mₑ": 4.3, "hole_masses_by_direction_mₑ": {"along c": 3.5, "along b": 4.0, "along a": 6.0}, "hole_density_of_states_mass_mₑ": 2.4, "effective_density_of_valence_states_at_300_K_per_cm3": 9.1e+19, "valence_top_at": "zone-boundary point k = (0, 1, 0)", "distance_to_the_next_valence_band_of_its_spin_eV": 0.13, "distance_to_the_valence_top_of_the_other_spin_eV": 1.7}, "ground_state": {"method": "r²SCAN+U+rVV10", "program": "dft", "energy_above_hull_meV_per_atom": 18, "magnetic_order": "ferromagnetic", "kind_of_order_is_decided_in_this_method": false}, "notes_on_the_results": {"notes": ["The remaining notes are on the crystal's structure and ground state.", "The magnetic order is undecided, since the lowest states are too close to rank with confidence.", "The gap depends on the order: in r²SCAN+U+rVV10 and on the same k-points, another state, with opposed spins and no net moment, has a gap that is 0.20 eV wider."], "on_the_method": {"known_error": "We have no test on magnets or on bands as narrow as its holes', whose masses depend strongly on the functional and the U, and whose real carriers often hop as small polarons."}}, "run_times": {"this_property": ["r²SCAN+U+rVV10 single point with band energies, 5 runs (7 atoms, 224 k-points, spin-polarised): from 8 s (bands at 60 k-points) to 22 s (bands at 320 k-points) on 16 vCPUs, summing to 74 s.", "BoltzTraP2, band interpolation and Boltzmann transport (7 atoms, 5 bands, 565 irreducible k-points): 5 s on 4 vCPUs (AMD EPYC).", "Together these used 20 vCPU-minutes."]}}